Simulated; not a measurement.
{"formula": "TiTaCr", "space_group": "Imma", "property": "orbital make-up of the electronic states", "method": {"name": "r²SCAN, with Löwdin's projections of the states", "program": "our DFT code", "known_error": "In our tests on 61 crystals, our DFT code and VASP agreed within 0.05 eV on a centre and 1 point on a share nine times in ten, but another choice of orbitals often changes a share by 10 to 60% of itself, and typically moves a centre by 0.1 eV, or by 0.3 for an early metal's d and 0.7 for a metal's p."}, "notes": ["Our DFT code projects the states on free atoms' orbitals, made orthogonal by Löwdin's method, and our own script averages over energy, so counts and shares are approximate.", "A shell's centre is the mean energy of the middle 80% of its filled states, over all its element's atoms, and its marks are the means around their 10% and 90% points. Its count includes its share of the bonds, so a formally empty shell has one too.", "Energies are from the Fermi level, and states are counted down to −17 eV. A shell may have gaps between its marks, so its centre is a mean and needn't be a level. Weight in a distant band can pull a mark far out, and the centre too.", "Densities of states are of both spins, and are converged to about 5%, except beside narrow peaks and in dips. Those at the Fermi level are averaged over about 0.1 eV, so beside a steep edge they take in its tail.", "The rest of the states lies in shells that aren't named, such as most elements' outer s, or in no orbital, as between the atoms. Most metals' empty p shells aren't projected on, so their neighbours' counts and shares take in part of that weight.", "These states are calculated without spin–orbit coupling, which would split Ta 5d.", "The remaining notes are on the crystal's structure and ground state.", "r²SCAN puts the magnetic metals Cr, Fe and Co too low in energy beside many of their compounds, so one that has been made can seem unstable, most of all where that element is among its competing phases.", "r²SCAN can give a metal moments that are too large, or that the real one lacks, and can choose the wrong order."], "structure": {"cell": {"a": 4.992, "b": 5.529, "c": 7.092}, "sites": [["Ti", "4e", 0, 0.25, 0.6241], ["Ta", "4a", 0, 0, 0], ["Cr", "4c", 0.25, 0.25, 0.25]], "relaxed_in": "r²SCAN", "starting_structure": "a guess, made by putting other elements into a structure that a learned potential had relaxed, and scaling its cell"}, "values": {"filled_shells": {"Ti 3d": {"electrons_per_atom": 2.8, "centre_eV": -1.06, "lower_mark_eV": -3.0, "upper_mark_eV": -0.2}, "Ta 5d": {"electrons_per_atom": 4.2, "centre_eV": -1.86, "lower_mark_eV": -3.5, "upper_mark_eV": -0.4}, "Cr 3d": {"electrons_per_atom": 5.2, "centre_eV": -1.71, "lower_mark_eV": -3.2, "upper_mark_eV": -0.4}}, "states_at_the_fermi_level_per_eV_per_atom": 1.21, "mean_states_per_eV_per_atom_in_ranges_from_the_fermi_level": {"−1.5 to 0 eV": 1.52, "−0.3 to 0 eV": 1.48, "0 to 0.3 eV": 0.81, "0 to 1.5 eV": 0.94}, "shares_at_the_fermi_level_percent": {"Ti 3d": 39, "Cr 3d": 30, "Ta 5d": 19, "the rest": 12}, "states_at_the_fermi_level_per_eV_per_atom_of_its_element": {"Ti 3d": 1.42, "Ta 5d": 0.68, "Cr 3d": 1.1}}, "ground_state": {"method": "r²SCAN", "program": "our DFT code", "energy_above_hull_meV_per_atom": 186, "magnetic_order": "antiferromagnetic"}, "notes_on_the_results": {"notes": ["Within 1.5 eV of the Fermi level the density of states, per eV and atom and averaged over about 0.1 eV, is highest (2.04) at −1.35 eV. It stays above half of that from −1.93 to −1.02 eV, which reaches beyond those 1.5 eV. Within 1.5 eV of the Fermi level it is lowest (0.41) at +0.40 eV."]}, "run_times": {"this_property": ["Our DFT code, r²SCAN single point with density of states (6 atoms, 9×9×9 k-mesh, 16×16×16 k-mesh for the density of states, spin-polarised): 83 s on 16 vCPUs (AMD EPYC)."]}}